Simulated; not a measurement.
{"formula": "CsAsF6", "space_group": "R-3", "property": "Seebeck coefficient against doping and temperature", "of": {"carriers": "electrons"}, "method": {"name": "Boltzmann equation at a constant relaxation time, on r²SCAN's bands with spin–orbit coupling", "program": "The DFT code and BoltzTraP2 26.3.1", "known_error": "In our only tests with gaps over 1 eV in r²SCAN, on three oxides and TiCoSb, whose gaps reach 2.2 eV, it fell short of all 14 measured coefficients, typically by a third."}, "notes": ["BoltzTraP2 interpolated the bands from 78 k-points that symmetry leaves distinct, and misses further points near the edges by about 1 meV.", "Each mass is that of one parabolic band with as many electrons and the same conductivity or Seebeck coefficient.", "The values without an axis are for grains of all orientations side by side.", "While one sign of carrier conducts, the coefficient depends on how the relaxation time changes with energy, and not on its length. The second set of values has scattering in proportion to the density of states, which in doped crystals missed measurements by more, nearly always falling short, and sometimes had the wrong sign.", "The highest power factor is sought among the dopings of 10¹⁷ to 10²¹ per cm³ that give the coefficient the carriers' own sign, and leave the Fermi level within 0.5 eV of the gap.", "Doping only moves the Fermi level in the static crystal's bands, which is crude at 10²¹ per cm³. Phonon drag and polarons are left out, and whether the crystal can be so doped or so heated isn't calculated.", "The remaining notes are on the crystal's structure and ground state.", "The gap of a halide in r²SCAN is typically 25 to 35% too narrow, by our tests."], "structure": {"cell": {"a": 7.707, "c": 7.913}, "sites": [["Cs", "3a", 0, 0, 0], ["As", "3b", 0, 0, 0.5], ["F", "18f", 0.0512, 0.204, 0.6279]], "relaxed_in": "r²SCAN", "starting_structure": "a calculated one from the Materials Project"}, "values": {"net_doping_per_cm3": [1e+18, 1e+19, 1e+20, 1e+21], "seebeck_coefficient_microvolt_per_K": {"300 K": [-477, -282, -113, -27], "600 K": [-569, -372, -185, -53], "900 K": [-623, -425, -233, -75]}, "seebeck_coefficient_with_scattering_by_density_of_states_microvolt_per_K": {"300 K": [-424, -232, -74, 0], "600 K": [-513, -316, -133, -4], "900 K": [-564, -366, -175, -16]}, "seebeck_coefficient_by_axis_microvolt_per_K": {"a": {"300 K": [-477, -282, -113, -27], "600 K": [-569, -372, -185, -52], "900 K": [-623, -425, -233, -75]}, "c": {"300 K": [-477, -282, -113, -28], "600 K": [-570, -372, -186, -54], "900 K": [-624, -426, -234, -77]}}, "conductivity_over_relaxation_time_1e18_per_ohm_m_s": {"300 K": [0.03, 0.3, 2.9, 20], "600 K": [0.028, 0.28, 2.7, 19], "900 K": [0.025, 0.25, 2.4, 17]}, "conductivity_over_relaxation_time_by_axis_1e18_per_ohm_m_s": {"a": {"300 K": [0.032, 0.32, 3.1, 21], "600 K": [0.03, 0.29, 2.8, 20], "900 K": [0.026, 0.26, 2.5, 18]}, "c": {"300 K": [0.027, 0.27, 2.5, 18], "600 K": [0.025, 0.24, 2.3, 17], "900 K": [0.022, 0.22, 2.1, 15]}}, "fermi_level_above_the_conduction_band_bottom_eV": {"300 K": [-0.08, -0.02, 0.08, 0.33], "600 K": [-0.21, -0.09, 0.05, 0.32], "900 K": [-0.38, -0.2, 0.0, 0.29]}, "conductivity_mass_in_electron_masses": {"300 K": [0.93, 0.93, 0.98, 1.4], "600 K": [1.0, 1.0, 1.1, 1.5], "900 K": [1.1, 1.1, 1.2, 1.7]}, "seebeck_mass_in_electron_masses": {"300 K": [0.88, 0.88, 0.9, 0.91], "600 K": [0.9, 0.9, 0.91, 0.89], "900 K": [0.91, 0.91, 0.91, 0.87]}, "highest_power_factor_over_relaxation_time_1e10_W_per_m_K2_s": {"300 K": 3.7, "600 K": 9.6, "900 K": 15}, "doping_at_that_power_factor_per_cm3": {"300 K": 7e+19, "600 K": 2e+20, "900 K": 3e+20}, "seebeck_coefficient_at_that_power_factor_microvolt_per_K": {"300 K": -137, "600 K": -144, "900 K": -160}, "gap_of_these_bands_eV": 6.78}, "ground_state": {"method": "r²SCAN", "program": "dft", "energy_above_hull_meV_per_atom": 0, "magnetic_order": "none"}, "notes_on_the_results": {"notes": ["The bands have a gap of 6.78 eV, against a gap of 6.78 eV without spin–orbit coupling.", "Within 0.3 eV of their bottom, the conduction bands have minima at Γ (one valley)."]}, "run_times": {"this_property": ["r²SCAN+SOC single point with band energies, 2 runs (8 atoms, 81 k-points): 11 s (bands at 64 k-points) and 12 s (bands at 50 k-points) on 16 vCPUs (Intel Xeon).", "BoltzTraP2, band interpolation and Boltzmann transport (8 atoms, 10 bands, 78 irreducible k-points): 7 s on 4 vCPUs (AMD EPYC).", "BoltzTraP2, band interpolation and search for valleys (8 atoms, 10 bands, 78 irreducible k-points): 2 s on 4 vCPUs (AMD EPYC).", "Together these used 6.7 vCPU-minutes."]}}